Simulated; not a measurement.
{"formula": "BaCeCuTeSe2", "space_group": "Cmcm", "property": "magnetic ground state among collinear orders", "method": {"name": "r²SCAN+rVV10", "program": "dft", "known_error": "On compounds of Ce, Yb and the actinides in our tests, it told rightly whether a magnet has a net moment or is an antiferromagnet in 29 of 41, and gave moments to 30 of 43 that have no magnetic order. Its competing phases and elements may have used any of our builds. Put on one zero, their energies agreed within 0.13 meV per atom in nine of ten, but about one magnetic run in fifty ended in another state."}, "notes": ["The moments are spins alone, and a site's is that within a sphere whose radius is about 0.4 of its atom's shortest bond.", "The values with spin–orbit coupling rest on a further run, with no atom moved and the spins started along c. All the others leave it out. A small change in Ce's spin doesn't show that the coupling matters little.", "r²SCAN leaves the 4f electron of trivalent Ce at the Fermi level, which can make an insulator a metal. A partly filled 4f shell has several states in r²SCAN, and a calculation can end in one that is up to 0.1 eV per atom above the lowest.", "Beside the open 4f shell of trivalent Ce, Eu or Yb, the gap in r²SCAN+rVV10 usually opens at the 4f levels, and was 4 to 8 times too narrow in our tests on five oxides.", "The moment on Ce is the spin alone, without the orbital moment, which opposes the spin and is usually larger."], "caution": "Some of these results are doubtful; see the notes after them.", "structure": {"cell": {"a": 4.317, "b": 14.31, "c": 11.594}, "sites": [["Ba", "4c", 0, 0.2321, 0.25], ["Ce", "4a", 0, 0, 0], ["Cu", "4c", 0, 0.528, 0.25], ["Te", "4c", 0, 0.9193, 0.25], ["Se", "8f", 0, 0.3707, 0.5773]], "relaxed_in": "r²SCAN+rVV10", "starting_structure": "a calculated one from the Open Quantum Materials Database"}, "values": {"magnetic_order": "antiferromagnetic", "kind_of_order_is_decided_in_this_method": false, "net_moment_μB_per_formula_unit": 0.0, "site_moments_μB": {"Ce": [1.03, -1.03]}, "with_spin_orbit": {"sizes_of_spin_moments_μB": {"Ce": 1.02}}, "without_it_on_the_same_k_points": {"sizes_of_spin_moments_μB": {"Ce": 1.03}}, "list_of_orders": [{"order": "the ground state's order (spins opposed in all of the Ce–Ce pairs at 4.32 Å, all at 5.80 Å and half at 7.47 Å)", "energy_meV_per_magnetic_atom": -1.3}, {"order": "spins opposed in all of the Ce–Ce pairs at 4.32 Å, half at 5.80 Å and half at 7.47 Å", "energy_meV_per_magnetic_atom": -1.0}, {"order": "spins opposed in half of the Ce–Ce pairs at 4.32 Å, none at 5.80 Å and 1/4 at 7.47 Å", "energy_meV_per_magnetic_atom": -0.8}, {"order": "spins opposed in all of the Ce–Ce pairs at 4.32 Å, none at 5.80 Å and half at 7.47 Å", "energy_meV_per_magnetic_atom": -0.5}, {"order": "parallel spins", "energy_meV_per_magnetic_atom": 0}]}, "ground_state": {"method": "r²SCAN+rVV10", "program": "dft", "energy_above_hull_meV_per_atom": 21}, "notes_on_the_results": {"notes": ["By their coarse meshes of k-points, the list's energies can be several meV off.", "The magnetic order is undecided, since the states that were compared may fill their orbitals differently. The values are for the one that ends lowest. Spins are opposed in all of the Ce–Ce pairs at 4.32 Å and in all at 5.80 Å. The spins form alternating (112) layers, 3.4 Å apart.", "This is the lowest state found from 11 collinear starts. The list's distances and energies, per Ce, are from rougher runs with fewer k-points, on the structure relaxed from parallel spins. With the full k-points, and relaxed only where that promised a gain, this state lies 76 meV per Ce below parallel spins. Relaxing this order promised next to no gain, so its structure is the one to which the parallel start relaxed. The list leaves out further states, from +0.2 up.", "In our runs on such 4f spins, the parallel order and the best opposed one mostly lie within a few meV, so a difference this large probably comes from another filling of the 4f orbitals. So the order is in doubt."]}}